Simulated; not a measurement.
{"formula": "CaCu4Sb2", "space_group": "R-3m", "property": "plasma frequency and Fermi velocity", "method": {"name": "r²SCAN", "program": "The DFT code and BoltzTraP2 26.3.1", "known_error": "In our tests on 28 metals, its plasma frequencies missed the measured ones by 13% in the median and were mostly too high, most of all in the magnets Fe and FeSn, at 1.7 and 2.6 times the measured."}, "notes": ["BoltzTraP2 interpolated the bands from 169 irreducible k-points. The sums over the Fermi surface are at 300 K, without spin–orbit coupling. The plasma frequency is Drude's, unscreened. All electrons are taken to have one mean free path λ, which isn't calculated. Correlations that make electrons heavier are left out."], "caution": "The crystal's structure or ground state is in some doubt; see the notes after the results.", "values": {"plasma_frequency_eV": 3.66, "rms_fermi_velocity_1e5_m_per_s": 6.06, "resistivity_times_mean_free_path_1e-16_ohm_m2": 23.9, "lowest_plasma_frequency_eV": 3.42, "highest_plasma_frequency_eV": 3.78, "resistivity_times_mean_free_path_along_best_axis_1e-16_ohm_m2": 22.4, "resistivity_times_mean_free_path_along_worst_axis_1e-16_ohm_m2": 27.7}, "structure": {"cell": {"a": 4.305, "c": 23.971}, "sites": [["Ca", "3a", 0, 0, 0], ["Cu", "6c", 0, 0, 0.1416], ["Cu", "6c", 0, 0, 0.4463], ["Sb", "6c", 0, 0, 0.2515]], "relaxed_in": "r²SCAN", "starting_structure": "a calculated one from the Alexandria database"}, "ground_state": {"method": "r²SCAN", "program": "dft", "energy_above_hull_meV_per_atom": 58, "magnetic_order": "none"}, "notes_on_the_results": {"notes": ["The plasma frequency is 3.78 eV in the ab plane and 3.42 along c, with a root mean square of 3.66. On their own k-mesh, these sums have 0.26 states per eV and atom at the Fermi level.", "The resistivity times λ is 22.4 × 10⁻¹⁶ Ω m² in the ab plane and 27.7 along c, with a harmonic mean of 23.9.", "The remaining notes are on the crystal's structure and ground state.", "Learned potentials relaxed some other structures of this formula and put them higher, and DFT didn't calculate them, so one may still be lower."]}, "run_times": {"this_property": ["r²SCAN single point with band energies, 2 runs (7 atoms, 392 k-points): 15 s (bands at 66 k-points) and 27 s (bands at 169 k-points) on 4 vCPUs (AMD EPYC).", "r²SCAN single point with band energies (7 atoms, 392 k-points, bands at 320 k-points): 12 s on 16 vCPUs (AMD EPYC).", "BoltzTraP2, band interpolation and Boltzmann transport, 2 runs (7 atoms, 5 bands): 5 s (66 irreducible k-points) and 5 s (169 irreducible k-points) on 4 vCPUs (AMD EPYC).", "Together these used 6.7 vCPU-minutes."]}}